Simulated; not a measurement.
{"formula": "HgGa2Se4", "space_group": "I-4", "property": "relaxed structure and ground state", "method": {"name": "r²SCAN-L", "program": "VASP 6.6.1", "in_general": "The crystal is relaxed with density functional theory in VASP, a plane-wave PAW code, using r²SCAN-L, a meta-GGA functional that takes the density's Laplacian in place of the orbitals' kinetic energy, with spin. DFT starts from a learned potential's guess (PET-MAD or PET-OMat) where that lies near the starting structure, and from the starting structure too where the guess goes far. A few collinear magnetic orders are tried wherever a moment survives, and the relaxation keeps the starting symmetry unless such an order lowers it. All this is at 0 K, for perfectly ordered crystals, without zero-point energy, spin–orbit coupling, a Hubbard U or long-range dispersion forces. VASP gives the energies, forces and stresses, and our own optimiser moves the atoms and the cell, with the stress corrected for the finite cutoff. With moments it converges badly in VASP at these settings. In our tests on 16 small magnets a tenth of its runs failed, and only four crystals had a result after four or more hours on 16 CPUs. Four elements that it doesn't take here converged in it to energies that seem too low by over 0.1 eV per atom, and a compound could do the same.", "caveats": ["In our tests this functional took one or more elements, which it isn't run on, to energies that seem too low by over 0.1 eV per atom. A compound could do the same."]}, "structure": {"cell": {"a": 5.832, "c": 10.847}, "sites": [["Hg", "2a", 0, 0, 0], ["Ga", "2b", 0, 0, 0.5], ["Ga", "2c", 0, 0.5, 0.25], ["Se", "8g", 0.2234, 0.2366, 0.6399]], "relaxed_in": "r²SCAN-L", "starting_structure": "a calculated one from the Materials Project", "before_relaxation": {"space_group": "I-4", "cell": {"a": 5.803, "c": 10.873}, "sites": [["Hg", "2a", 0, 0, 0], ["Ga", "2b", 0, 0, 0.5], ["Ga", "2c", 0, 0.5, 0.25], ["Se", "8g", 0.225, 0.237, 0.6388]]}}, "values": {"volume_Å3_per_atom": 26.35, "density_g_per_cm3": 5.9, "formation_energy_eV_per_atom": -0.557, "band_gap_eV": 1.19, "least_direct_gap_eV": 1.19, "magnetic_order": "none"}, "notes_on_the_results": {"notes": ["Relaxed HgGa₂Se₄: space group I-4, 7 atoms in the primitive cell, 26.35 Å³ per atom, 5.90 g/cm³", "Neighbours: Hg has 4 Se at 2.70 Å [HgSe₄ tetrahedron]. Ga1 has 4 Se at 2.43 Å [GaSe₄ tetrahedron, angles 103 to 113°]. Ga2 has 4 Se at 2.44 Å [GaSe₄ tetrahedron, angles 104 to 121°]. Se has 2 Ga at 2.43 and 2.44 Å (110° apart) and 1 Hg at 2.70 Å. The shortest Hg–Ga distance is 3.98 Å and Ga–Ga 3.98 Å.", "Formation energy: −0.557 eV per atom, from fcc Hg (space group Fm-3m, not its usual form), α-Ga (space group Cmce) and trigonal Se (space group P3_121).", "Magnetism: no moments survive from a start with parallel spins.", "Band gap (r²SCAN-L): 1.19 eV, direct, at Γ."]}, "run_times": {"this_calculation": ["VASP, r²SCAN-L single point, 2 runs (7 atoms): 3.4 min (32 k-points, spin-polarised, light settings) and 7.5 min (5×5×5 k-mesh) on 4 vCPUs (AMD EPYC).", "The learned potential PET-OMat, finite-difference Hessian to precondition DFT's relaxation (7 atoms): 12 s on 4 vCPUs (AMD EPYC).", "VASP, r²SCAN-L relaxation (7 atoms, 32 k-points, 3 steps): 3.5 min on 16 vCPUs (AMD EPYC).", "VASP, r²SCAN-L single point with band energies (7 atoms, 4×4×4 k-mesh, bands at 65 k-points): 2.3 min on 16 vCPUs (AMD EPYC).", "Together these used 2.3 vCPU-hours."]}}